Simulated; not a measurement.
{"formula": "Ho2SiO5", "space_group": "P2_1/c", "property": "phonon spectrum", "method": {"name": "harmonic phonons by finite displacements in r²SCAN", "program": "Our DFT code for the forces and phonopy 4.13 for the interpolation, with our own scripts for the force constants and sums", "known_error": "In our tests of r²SCAN on insulators without moments, the highest optical frequency at Γ, without any longitudinal shift, was typically 1.3% from the measured one (91 crystals) and the entropy at 298 K 1.2% (62), with nine in ten within about 6 and 4%, but one soft polar mode was 30% too low."}, "notes": ["The force constants are from frozen waves at 8 distinct wavevectors, on a superlattice that is at least 13 Å across.", "The LO–TO splitting is from Born charges and ε∞ found by perturbation theory in our DFT code with r²SCAN.", "The optical frequencies at Γ are without the shift of the longitudinal modes.", "The sums over the modes are given whether or not the crystal survives to each temperature, and leave out anharmonicity and thermal expansion.", "The sums also lack the part of the 4f electrons that are held in the core.", "An instability between the calculated wavevectors could be missed, as could a weak one to a uniform strain.", "The Debye temperature is that of a Debye spectrum with the same mean frequency, and can lie far from the usual one, which rests on the sound waves.", "The dispersion's lines are in the reciprocal axes of the conventional cell, and run from Γ up to the wave that doubles the primitive cell. A point with * is interpolated, which is least sure for the lowest branches, and can make a real mode imaginary. At ζ = 0 the longitudinal modes have their shift for that direction. Only the lowest and the highest modes are listed, and … stands for the rest.", "Wavevectors q are in the reciprocal axes of the conventional cell.", "Our tests of these vibrations against measurement had no crystal with a partly filled 4f shell in the core.", "The remaining notes are on the crystal's structure and ground state.", "A real form can lie above another if it is made at high pressure or temperature. DFT can also misrank two forms, as r²SCAN puts rutile above anatase, and hcp Co above bcc.", "Ho is calculated as trivalent, with its 4f electrons held in the core, so their moment and levels are left out. Its PAW file is pslibrary's, regenerated with an added f projector that was set by agreement with VASP.", "The gap in r²SCAN is usually too narrow, but the 4f levels that are left out, above all Pr's and Tb's, can really lie inside a wide gap, and make the real one narrower still."], "caution": "The crystal's structure or ground state is in some doubt; see the notes after the results.", "structure": {"cell": {"a": 9.008, "b": 6.806, "c": 6.653, "beta": 105.77}, "sites": [["Ho", "4e", 0.0286, 0.125, 0.232], ["Ho", "4e", 0.3745, 0.139, 0.0573], ["Si", "4e", 0.2993, 0.5893, 0.0259], ["O", "4e", 0.1141, 0.1184, 0.9391], ["O", "4e", 0.1142, 0.6357, 0.9908], ["O", "4e", 0.2916, 0.0716, 0.3372], ["O", "4e", 0.3749, 0.0508, 0.7248], ["O", "4e", 0.3953, 0.7153, 0.5187]], "relaxed_in": "r²SCAN", "starting_structure": "a measured one from the Crystallography Open Database"}, "values": {"has_imaginary_modes": false, "highest_frequency_cm-1": 1080, "optical_frequencies_at_gamma_cm-1": [69, 72, 89, 89, 93, 97, 100, 101, 106, 112, 115, 118, 125, 132, 136, 138, 142, 155, 166, 183, 184, 188, 190, 194, 194, 204, 212, 220, 221, 232, 239, 243, 252, 259, 259, 260, 267, 275, 291, 291, 295, 304, 305, 306, 330, 351, 354, 371, 372, 380, 385, 390, 390, 412, 424, 433, 439, 446, 465, 466, 468, 472, 476, 492, 493, 495, 510, 514, 531, 539, 556, 558, 559, 571, 577, 581, 598, 836, 843, 847, 855, 871, 876, 883, 884, 925, 932, 936, 962, 1008, 1021, 1038, 1049], "highest_longitudinal_frequency_at_gamma_cm-1": 1073, "frequencies_at_zone_boundary_cm-1": {"q = (1/2, 0, 0)": [37, 41, 67, 68, 73, 82, 92, 96, 96, 101, 103, 107, 112, 114, 115, 124, 125, 134, 143, 149, 151, 164, 176, 181, 189, 192, 199, 200, 201, 206, 210, 222, 234, 239, 253, 258, 258, 260, 272, 278, 283, 290, 291, 298, 300, 305, 319, 328, 344, 360, 362, 371, 390, 393, 402, 410, 416, 417, 431, 445, 451, 454, 462, 472, 473, 475, 489, 502, 513, 528, 528, 529, 542, 553, 566, 572, 574, 577, 585, 593, 843, 847, 848, 850, 876, 877, 883, 888, 922, 938, 966, 977, 1008, 1023, 1049, 1052], "q = (1/2, 1/2, 0)": [58, 58, 75, 75, 88, 88, 95, 95, 106, 106, 113, 113, 129, 129, 131, 131, 135, 135, 142, 142, 157, 157, 168, 168, 186, 186, 196, 196, 213, 213, 219, 219, 231, 231, 242, 242, 263, 263, 279, 279, 280, 280, 296, 296, 305, 305, 329, 329, 345, 345, 372, 372, 399, 399, 402, 402, 413, 413, 428, 428, 442, 442, 465, 465, 475, 475, 499, 499, 513, 513, 519, 519, 561, 561, 569, 569, 577, 577, 594, 594, 844, 844, 856, 856, 871, 871, 886, 886, 928, 928, 947, 947, 1012, 1012, 1079, 1079], "q = (0, 1/2, 0)": [64, 64, 70, 70, 92, 92, 102, 102, 108, 108, 111, 111, 114, 114, 133, 133, 139, 139, 142, 142, 154, 154, 162, 162, 184, 184, 202, 202, 210, 210, 222, 222, 237, 237, 249, 249, 259, 259, 276, 276, 282, 282, 299, 299, 305, 305, 334, 334, 344, 344, 372, 372, 384, 384, 404, 404, 422, 422, 437, 437, 453, 453, 459, 459, 477, 477, 488, 488, 507, 507, 525, 525, 549, 549, 578, 578, 578, 578, 590, 590, 842, 842, 854, 854, 873, 873, 885, 885, 931, 931, 948, 948, 1015, 1015, 1078, 1078], "q = (0, 0, 1/2)": [65, 65, 77, 77, 93, 93, 98, 98, 100, 100, 110, 110, 121, 121, 127, 127, 134, 134, 146, 146, 161, 161, 169, 169, 187, 187, 199, 199, 210, 210, 216, 216, 224, 224, 249, 249, 259, 259, 277, 277, 278, 278, 298, 298, 309, 309, 316, 316, 365, 365, 369, 369, 379, 379, 407, 407, 424, 424, 433, 433, 437, 437, 461, 461, 486, 486, 500, 500, 511, 511, 527, 527, 551, 551, 568, 568, 576, 576, 590, 590, 843, 843, 866, 866, 879, 879, 894, 894, 944, 944, 949, 949, 1013, 1013, 1044, 1044], "q = (1/2, 0, 1/2)": [73, 73, 80, 80, 86, 86, 94, 94, 100, 100, 104, 104, 118, 118, 125, 125, 136, 136, 145, 145, 163, 163, 168, 168, 190, 190, 202, 202, 212, 212, 216, 216, 228, 228, 245, 245, 252, 252, 278, 278, 284, 284, 294, 294, 303, 303, 324, 324, 358, 358, 375, 375, 389, 389, 405, 405, 417, 417, 429, 429, 436, 436, 469, 469, 490, 490, 495, 495, 515, 515, 520, 520, 553, 553, 566, 566, 569, 569, 598, 598, 850, 850, 861, 861, 881, 881, 897, 897, 930, 930, 951, 951, 1017, 1017, 1044, 1044], "q = (1/2, 1/2, 1/2)": [75, 75, 86, 86, 90, 90, 102, 102, 108, 108, 108, 108, 121, 121, 130, 130, 143, 143, 157, 157, 165, 165, 168, 168, 187, 187, 188, 188, 210, 210, 223, 223, 232, 232, 241, 241, 250, 250, 272, 272, 288, 288, 294, 294, 314, 314, 317, 317, 368, 368, 376, 376, 376, 376, 390, 390, 417, 417, 431, 431, 450, 450, 456, 456, 490, 490, 492, 492, 502, 502, 526, 526, 562, 562, 571, 571, 574, 574, 590, 590, 854, 854, 855, 855, 880, 880, 884, 884, 939, 939, 942, 942, 1015, 1015, 1064, 1064], "q = (0, 1/2, 1/2)": [77, 77, 78, 78, 87, 87, 91, 91, 112, 112, 112, 112, 114, 114, 125, 125, 154, 154, 154, 154, 169, 169, 174, 174, 177, 177, 192, 192, 210, 210, 225, 225, 226, 226, 243, 243, 270, 270, 278, 278, 287, 287, 296, 296, 304, 304, 316, 316, 360, 360, 371, 371, 386, 386, 386, 386, 419, 419, 426, 426, 450, 450, 454, 454, 492, 492, 495, 495, 506, 506, 528, 528, 560, 560, 571, 571, 577, 577, 584, 584, 844, 844, 864, 864, 880, 880, 884, 884, 931, 931, 945, 945, 1017, 1017, 1064, 1064]}, "dispersion_cm-1": {"(ζ, 0, 0)": {"ζ = 0": [0, 0, 0, 69, 72, 89, 89, 94, 97, 100, 101, 106, 113, 115, 118, 125, 132, "…", 983, 1008, 1021, 1049, 1052], "ζ = 1/4*": [25, 27, 49, 68, 74, 86, 88, 92, 94, 103, 104, 107, 111, 116, 117, "…", 980, 1008, 1022, 1049, 1052], "ζ = 1/2": [37, 41, 67, 68, 73, 82, 92, 96, 96, 101, 103, 107, 112, 114, 115, "…", 977, 1009, 1023, 1049, 1052]}, "(0, ζ, 0)": {"ζ = 0": [0, 0, 0, 69, 72, 89, 89, 93, 97, 100, 101, 106, 111, 115, 118, 126, 132, "…", 962, 1021, 1038, 1049, 1073], "ζ = 1/4*": [34, 40, 68, 73, 86, 90, 98, 99, 101, 103, 106, 107, 113, 113, 116, "…", 958, 1016, 1024, 1066, 1078], "ζ = 1/2": [64, 64, 70, 70, 92, 92, 102, 102, 108, 108, 111, 111, 114, 114, 133, 133, 139, 139, 142, 142, 154, 154, 162, 162, 184, 184, 202, 202, 210, 210, "…", 885, 885, 931, 931, 948, 948, 1015, 1015, 1078, 1078]}, "(0, 0, ζ)": {"ζ = 0": [0, 0, 0, 69, 72, 89, 89, 95, 97, 100, 101, 106, 112, 115, 118, 125, 132, "…", 973, 1008, 1021, 1040, 1049], "ζ = 1/4*": [37, 40, 69, 81, 85, 90, 91, 96, 101, 103, 106, 109, 112, 115, 116, "…", 965, 1009, 1018, 1041, 1048], "ζ = 1/2": [65, 65, 77, 77, 93, 93, 98, 98, 100, 100, 110, 110, 121, 121, 127, 127, 134, 134, 146, 146, 161, 161, 169, 169, 187, 187, 199, 199, 210, 210, "…", 894, 894, 944, 944, 949, 949, 1013, 1013, 1044, 1044]}}, "density_of_states": {"bin_width_cm-1": 100, "percent_of_modes": [8, 20, 17, 11, 13, 13, 0, 0, 8, 4, 4]}, "mean_frequency_cm-1": 405, "mean_frequency_by_element_cm-1": {"Ho": 139, "Si": 597, "O": 473}, "debye_temperature_of_the_mean_frequency_K": 777, "widest_gap_cm-1": 237, "branch_groups": [{"branches": 80, "range_cm-1": [0, 599], "kinetic_energy_percent": {"O": 61, "Ho": 30}}, {"branches": 12, "range_cm-1": [836, 995], "kinetic_energy_percent": {"O": 74, "Si": 26}}, {"branches": 4, "range_cm-1": [1005, 1080], "kinetic_energy_percent": {"O": 59, "Si": 41}}], "zero_point_energy_meV_per_atom": 75.3, "vibrational_free_energy_meV_per_atom": {"50 K": 75, "100 K": 73, "200 K": 64, "298 K": 48, "600 K": -36, "1000 K": -202}, "vibrational_entropy_J_per_K_mol_atoms": {"50 K": 1.4, "100 K": 5.1, "200 K": 12.7, "298 K": 19.2, "600 K": 33.5, "1000 K": 45.4}, "isochoric_heat_capacity_J_per_K_mol_atoms": {"50 K": 3.1, "100 K": 7.8, "200 K": 14.3, "298 K": 18.0, "600 K": 22.5, "1000 K": 24.0}, "isochoric_specific_heat_at_298_K_J_per_g_K": 0.329, "mean_on_site_force_constant_N_per_m": {"Ho": 242, "Si": 746, "O": 269}, "rms_displacement_along_one_axis_at_298_K_Å": {"Ho": 0.065, "Si": 0.06, "O": 0.082}, "rms_displacement_along_one_axis_at_0_K_Å": {"Ho": 0.03, "Si": 0.039, "O": 0.055}, "rms_displacement_by_axis_at_298_K_Å": {"Ho": {"a": 0.066, "b": 0.064, "c": 0.064}, "Si": {"a": 0.06, "b": 0.06, "c": 0.062}, "O": {"a": 0.082, "b": 0.079, "c": 0.083}}}, "ground_state": {"method": "r²SCAN", "program": "our DFT code", "energy_above_hull_meV_per_atom": 11, "magnetic_order_without_4f_moments": "none"}, "notes_on_the_results": {"notes": ["The zone's boundary is listed only where a wave doubles the cell. The softest mode there has 83% of its kinetic energy on Ho and 13% on O, and moves the atoms mostly along c.", "The remaining notes are on the crystal's structure and ground state.", "The crystal lies 11 meV per atom above another structure of this formula, one built by analogy with a form of Dy₂SiO₅, in space group C2/c."]}, "run_times": {"this_property": ["Our DFT code, r²SCAN single point (32 atoms, 32 k-points): 32 s on 4 vCPUs (AMD EPYC).", "Our DFT code, r²SCAN single point, 216 runs: from 10 s (32 atoms, 32 k-points) to 60 s (64 atoms, 16 k-points) on 16 vCPUs, summing to 78 min.", "Our DFT code, r²SCAN DFPT permittivity and Born charges with their ground state (32 atoms, 24 k-points, 96-point k-mesh for the field's response in a reduced basis): 2.6 min on 16 vCPUs (AMD EPYC).", "phonopy, phonon spectrum and thermal properties from given force constants (32 atoms): 10 s on 4 vCPUs (AMD EPYC).", "phonopy, phonon density of states from given force constants (32 atoms): 4 s on 4 vCPUs (AMD EPYC).", "phonopy, phonon dispersion from given force constants (32 atoms): 1 s on 4 vCPUs (AMD EPYC).", "Together these used 22 vCPU-hours."]}}